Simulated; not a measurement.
{"material": "amorphous SiO₂/largely crystalline HfO₂ with an oxide layer of 75% Dy and 25% Tl", "family": "dipole layers between amorphous silica and largely crystalline hafnia", "design": {"dopant": "Tl", "codopant": "Dy", "share": 75}, "added_cations_1e14_per_cm2": {"Dy": 5.44, "Tl": 1.81}, "method": "Learned potentials made this structure. NEP89 quenched the two films, and PET-MAD relaxed them, and then, with every mass set to 25 u, melted the middle of the stack at 5000 K, held it at 3200 K for 4.5 ps, cooled it to 1400 K in 9 ps and then to 100 K, and relaxed it. r²SCAN in our DFT code at 500 eV (PAW, Γ point, dipole correction) then relaxed it for up to 12 steps, towards 0.12 eV/Å. Atoms tagged 0 stayed where the potentials put them, and those tagged 2 moved as one body. The undoped stacks' and crystalline oxides' values were calculated beforehand in our DFT code, with the same PAW files. A threshold shift is the vacuum step of a blank, which is the same stack with a layer of HfO₂, less this stack's. The learned potential is poor for open 4f shells, so it melted Y in place of Dy, and only the DFT relaxation tells the two apart. There Dy is trivalent, with its 4f electrons held in the core, so their levels are left out of the gap.", "check_against_measurements": "This method missed its check: for six elements, differences between mean shifts were 0.32 V off, where 0.25 was allowed and predicting no change gives 0.44. That supports a large change's direction, and not its size. The other quantities are unchecked. Measured with Dy alone, in other stacks: about −0.25 V from a 1 nm cap, of which an unknown share reached the interface (Van Elshocht et al., Journal of Vacuum Science and Technology B 27, 209, 2009). No measured shift was compared for Tl.", "limits": "There is no silicon channel, gate metal or fixed charge, and the layer was put at the interface by hand. The potentials have no explicit long-range electrostatics. PET-MAD's energies favour large dipoles more than r²SCAN's do, so it probably exaggerates differences between layers. The slab's free faces can set its gap. The melt's height is fixed by an assumed volume for each oxide, which the added thickness mostly repeats.", "note": "This is one small glass. Its step scatters from glass to glass by 0.6 to 1.2 V, depending on the layer, so only the mean of many is a prediction. A state's shares are as our DFT code divides it among the atoms, and another division would give other shares.", "caution": "Some of these results are doubtful; see the notes after them.", "zero_of_the_shifts": "The blank only adds HfO₂ to HfO₂, which should shift nothing, yet its vacuum step lies 0.26 ± 0.05 V from that of the stack with no layer, for an unknown cause. So the zero of these shifts is unsure by about that much, and those from the blank were mostly more negative than the measured ones.", "threshold_shift_of_all_cells_V": {"mean": -0.504, "standard_error": 0.078, "cells": 124, "mean_from_the_stack_with_no_layer": -0.222}, "r2SCAN": {"vacuum_step_hafnia_less_silica_eV": -1.623, "slab_gap_eV": 3.428, "highest_filled_state_shares": {"O": 0.52, "Si": 0.01, "Hf": 0.03, "Dy": 0.02, "Tl": 0.42}, "lowest_empty_state_shares": {"O": 0.4, "Si": 0.0, "Hf": 0.6, "Dy": 0.0, "Tl": 0.0}, "threshold_shift_V": 0.015, "largest_force_left_eV_per_angstrom": 0.104, "dopants": {"Dy": {"effective_coordination_number": 4.8, "oxygen_bond_angstrom": 2.243, "share_of_its_oxygens_on_Si": 0.52, "share_of_its_oxygens_on_Hf": 0.43}, "Tl": {"effective_coordination_number": 3.02, "oxygen_bond_angstrom": 2.573, "share_of_its_oxygens_on_Si": 0.17, "share_of_its_oxygens_on_Hf": 0.83}}, "Si_O_Si_bridges": 42, "oxygens_on_one_Si": 12, "O_O_bonds": 0}, "structure_from_the_learned_potentials": {"cell_angstrom": [10.5, 10.5, 29.0], "elements": "O O O Si O Si O Si O O O Si Si O Si O Si O O Si O O O Si Si O O O Si Si O Si O Si O Si O Si O Si O O Si O Si O O O O Si O O O O O O O O O O Si O Si O Si O O O O O Si O Hf Hf O Hf O O O O O O Hf O Hf Hf O Hf O Hf O O O O O Hf Hf Hf O O Hf O Hf O O O O Hf Hf O O O Hf O O O Hf O O Hf O O O Hf O O O O O O Hf O Hf O O O Hf O O Hf O O Hf O O O Dy Dy Tl Dy O O O O Dy O O Dy O Dy Tl O", "tags": "111010011010001111101001000000111001010101100100101101010011110010001110222112122122121111221112111212121121212122121122212221212111212212121221111111111111111111", "positions_angstrom": [[2.467, 5.839, 9.869], [3.215, 1.569, 12.111], [8.13, 9.175, 11.679], [3.048, 6.274, 8.401], [5.493, 5.675, 9.772], [3.704, 4.766, 5.936], [3.866, 1.414, 7.446], [9.266, 9.689, 12.731], [1.892, 8.062, 16.17], [5.513, 8.206, 5.321], [6.614, 4.683, 11.962], [8.765, 9.824, 6.254], [5.03, 0.634, 8.263], [2.208, 0.648, 5.497], [0.052, 4.863, 13.25], [10.37, 6.137, 14.18], [5.629, 7.113, 8.962], [8.131, 6.692, 11.29], [8.388, 1.665, 9.821], [8.962, 6.721, 6.445], [4.446, 0.779, 9.796], [8.94, 5.704, 7.725], [10.147, 10.12, 5.409], [2.572, 5.994, 11.462], [7.987, 1.631, 8.24], [7.657, 6.452, 5.474], [0.04, 3.918, 8.882], [5.44, 9.821, 7.372], [5.764, 9.775, 5.764], [8.961, 4.293, 8.521], [2.153, 9.993, 9.987], [7.124, 7.968, 11.378], [0.998, 1.543, 8.478], [3.611, 1.467, 5.846], [2.461, 5.691, 5.333], [5.282, 4.676, 11.039], [8.666, 0.412, 7.444], [9.589, 1.11, 10.739], [1.766, 6.825, 7.58], [1.023, 10.476, 8.978], [6.324, 6.992, 7.518], [8.147, 4.466, 9.889], [3.744, 2.033, 10.637], [6.371, 1.542, 8.313], [6.106, 6.777, 5.913], [0.286, 9.149, 12.653], [8.414, 3.063, 7.591], [5.112, 5.533, 5.51], [9.297, 4.567, 12.274], [1.471, 6.856, 5.971], [6.423, 8.151, 9.897], [10.154, 10.328, 9.894], [4.819, 0.511, 5.169], [8.822, 9.36, 14.246], [8.879, 8.308, 6.85], [9.258, 0.781, 12.295], [3.632, 4.993, 7.556], [3.628, 3.132, 5.523], [1.499, 5.074, 12.333], [0.254, 2.245, 10.882], [2.459, 9.542, 15.607], [4.011, 5.263, 11.949], [1.202, 9.896, 5.916], [1.726, 8.403, 5.436], [8.081, 5.097, 11.375], [1.096, 9.805, 7.52], [4.09, 7.516, 8.599], [7.354, 10.024, 5.437], [2.56, 2.956, 9.919], [4.947, 3.149, 10.718], [0.994, 2.765, 9.521], [10.402, 6.494, 5.703], [4.21, 9.411, 23.397], [9.466, 9.406, 23.409], [5.356, 0.658, 23.831], [5.381, 9.413, 19.818], [3.969, 4.242, 19.712], [0.43, 2.406, 22.012], [1.004, 6.008, 18.131], [5.682, 5.91, 22.012], [5.352, 4.16, 23.826], [6.426, 7.64, 20.24], [4.206, 5.907, 23.396], [8.212, 2.406, 21.826], [7.966, 0.747, 18.355], [1.548, 0.658, 22.294], [5.498, 7.413, 15.508], [2.279, 7.562, 18.196], [3.67, 2.308, 18.144], [10.374, 5.996, 19.81], [0.433, 9.407, 22.014], [8.208, 5.909, 21.825], [0.944, 2.089, 18.073], [3.979, 7.857, 19.368], [6.428, 4.163, 20.105], [1.542, 7.656, 22.29], [7.382, 4.179, 18.298], [5.005, 2.369, 19.723], [6.558, 9.449, 18.22], [2.916, 0.662, 23.769], [2.493, 0.647, 18.411], [0.11, 7.652, 23.824], [4.94, 6.006, 19.761], [5.352, 7.658, 23.827], [9.271, 7.706, 19.937], [1.289, 0.694, 20.202], [8.171, 0.658, 23.787], [7.897, 7.697, 18.359], [4.207, 2.407, 23.399], [8.759, 5.606, 18.684], [2.955, 5.904, 21.807], [6.334, 2.221, 18.206], [1.544, 4.156, 22.292], [2.961, 9.418, 21.809], [3.627, 5.932, 17.697], [5.688, 9.411, 22.017], [10.413, 2.296, 19.845], [0.457, 3.479, 14.017], [2.913, 4.159, 23.765], [9.464, 2.403, 23.409], [0.427, 5.905, 22.009], [1.34, 9.4, 18.375], [8.167, 7.658, 23.782], [6.798, 4.158, 22.308], [0.109, 4.155, 23.826], [6.216, 6.124, 18.212], [2.96, 2.405, 21.808], [0.854, 4.139, 20.117], [2.913, 7.66, 23.759], [4.009, 0.425, 19.704], [10.36, 9.414, 19.768], [6.507, 4.266, 16.468], [9.462, 5.904, 23.408], [5.965, 7.826, 12.469], [8.166, 4.157, 23.782], [8.216, 9.415, 21.826], [5.15, 5.735, 16.335], [0.114, 0.655, 23.829], [1.275, 7.575, 20.142], [6.802, 0.659, 22.311], [9.073, 9.45, 18.196], [5.686, 2.408, 22.018], [6.797, 7.659, 22.309], [8.502, 7.438, 16.553], [3.239, 9.239, 14.201], [9.273, 0.637, 19.963], [4.338, 7.264, 13.662], [2.334, 4.056, 17.999], [5.176, 2.106, 15.992], [0.199, 1.914, 15.809], [2.196, 3.152, 15.927], [1.165, 0.016, 15.373], [8.826, 2.86, 18.803], [3.36, 10.183, 16.818], [2.728, 3.581, 13.919], [2.717, 7.487, 12.022], [8.779, 1.28, 16.654], [10.126, 7.944, 15.279], [6.474, 0.681, 20.231], [2.236, 9.751, 12.089], [6.641, 9.624, 15.278], [3.994, 5.218, 14.745]]}, "structure_after_r2SCAN": {"cell_angstrom": [10.5, 10.5, 29.0], "elements": "O O O Si O Si O Si O O O Si Si O Si O Si O O Si O O O Si Si O O O Si Si O Si O Si O Si O Si O Si O O Si O Si O O O O Si O O O O O O O O O O Si O Si O Si O O O O O Si O Hf Hf O Hf O O O O O O Hf O Hf Hf O Hf O Hf O O O O O Hf Hf Hf O O Hf O Hf O O O O Hf Hf O O O Hf O O O Hf O O Hf O O O Hf O O O O O O Hf O Hf O O O Hf O O Hf O O Hf O O O Dy Dy Tl Dy O O O O Dy O O Dy O Dy Tl O", "tags": "111010011010001111101001000000111001010101100100101101010011110010001110222112122122121111221112111212121121212122121122212221212111212212121221111111111111111111", "positions_angstrom": [[2.438, 5.774, 9.808], [3.252, 1.642, 12.088], [8.111, 9.186, 11.607], [3.048, 6.274, 8.401], [5.528, 5.666, 9.733], [3.704, 4.766, 5.936], [3.866, 1.414, 7.446], [9.295, 9.599, 12.643], [2.418, 7.82, 15.74], [5.513, 8.206, 5.321], [6.632, 4.693, 11.952], [8.765, 9.824, 6.254], [5.03, 0.634, 8.263], [2.208, 0.648, 5.497], [0.151, 4.754, 13.171], [10.631, 6.062, 14.056], [5.631, 7.112, 8.948], [8.188, 6.68, 11.25], [8.414, 1.633, 9.819], [8.962, 6.721, 6.445], [4.464, 0.773, 9.797], [8.94, 5.704, 7.725], [10.147, 10.12, 5.409], [2.556, 5.917, 11.384], [7.987, 1.631, 8.24], [7.657, 6.452, 5.474], [0.04, 3.918, 8.882], [5.44, 9.821, 7.372], [5.764, 9.775, 5.764], [8.961, 4.293, 8.521], [2.228, 10.007, 9.923], [7.153, 7.938, 11.311], [1.012, 1.551, 8.464], [3.611, 1.467, 5.846], [2.461, 5.691, 5.333], [5.327, 4.669, 10.99], [8.666, 0.412, 7.444], [9.632, 1.096, 10.727], [1.766, 6.825, 7.58], [1.062, 10.488, 8.959], [6.324, 6.992, 7.518], [8.155, 4.44, 9.896], [3.775, 2.045, 10.596], [6.371, 1.542, 8.313], [6.106, 6.777, 5.913], [0.28, 8.968, 12.526], [8.414, 3.063, 7.591], [5.112, 5.533, 5.51], [9.31, 4.533, 12.285], [1.471, 6.856, 5.971], [6.454, 8.153, 9.843], [10.217, 10.319, 9.896], [4.819, 0.511, 5.169], [8.89, 9.241, 14.151], [8.879, 8.308, 6.85], [9.36, 0.709, 12.281], [3.632, 4.993, 7.556], [3.628, 3.132, 5.523], [1.532, 4.917, 12.171], [0.28, 2.245, 10.864], [2.792, 9.368, 15.243], [4.023, 5.239, 11.86], [1.202, 9.896, 5.916], [1.726, 8.403, 5.436], [8.115, 5.087, 11.374], [1.096, 9.805, 7.52], [4.09, 7.516, 8.599], [7.354, 10.024, 5.437], [2.586, 2.957, 9.883], [4.993, 3.145, 10.666], [1.011, 2.776, 9.503], [10.402, 6.494, 5.703], [4.758, 9.139, 22.941], [10.015, 9.134, 22.953], [5.905, 0.386, 23.375], [5.845, 9.144, 19.402], [4.446, 3.961, 19.348], [0.978, 2.134, 21.556], [1.458, 5.772, 17.682], [6.23, 5.638, 21.556], [5.901, 3.889, 23.37], [6.926, 7.378, 19.803], [4.754, 5.636, 22.94], [8.761, 2.134, 21.37], [8.381, 0.452, 17.94], [2.096, 0.386, 21.838], [5.696, 7.258, 15.258], [2.777, 7.287, 17.773], [4.104, 2.09, 17.753], [10.86, 5.726, 19.368], [0.981, 9.136, 21.558], [8.756, 5.638, 21.369], [1.35, 1.8, 17.664], [4.476, 7.613, 18.935], [6.922, 3.899, 19.674], [2.091, 7.385, 21.834], [7.85, 3.91, 17.842], [5.481, 2.118, 19.287], [7.021, 9.186, 17.801], [3.465, 0.391, 23.313], [2.958, 0.438, 18.004], [0.658, 7.38, 23.368], [5.399, 5.712, 19.359], [5.9, 7.386, 23.371], [9.784, 7.442, 19.507], [1.767, 0.43, 19.775], [8.719, 0.386, 23.331], [8.342, 7.406, 17.974], [4.755, 2.136, 22.942], [9.226, 5.334, 18.286], [3.504, 5.632, 21.351], [6.781, 1.983, 17.768], [2.092, 3.884, 21.835], [3.51, 9.147, 21.353], [4.104, 5.629, 17.379], [6.236, 9.139, 21.561], [10.844, 2.021, 19.432], [0.584, 3.363, 13.892], [3.461, 3.887, 23.309], [10.013, 2.132, 22.952], [0.976, 5.633, 21.552], [1.851, 9.134, 17.938], [8.715, 7.387, 23.326], [7.346, 3.887, 21.852], [0.658, 3.883, 23.37], [6.674, 5.827, 17.818], [3.508, 2.134, 21.352], [1.346, 3.864, 19.658], [3.462, 7.388, 23.303], [4.507, 0.168, 19.254], [10.855, 9.144, 19.301], [7.007, 4.053, 16.001], [10.01, 5.632, 22.952], [5.988, 7.729, 12.371], [8.715, 3.885, 23.326], [8.765, 9.144, 21.37], [5.606, 5.501, 15.968], [0.662, 0.383, 23.373], [1.795, 7.3, 19.7], [7.35, 0.387, 21.855], [9.579, 9.148, 17.707], [6.235, 2.136, 21.562], [7.345, 7.387, 21.853], [8.784, 7.106, 16.158], [3.55, 9.198, 13.818], [9.749, 0.342, 19.491], [4.37, 7.101, 13.53], [2.749, 3.796, 17.585], [5.652, 1.994, 15.416], [0.505, 1.678, 15.471], [2.515, 2.858, 15.578], [1.39, -0.31, 15.018], [9.285, 2.607, 18.389], [3.739, 10.08, 16.351], [2.907, 3.441, 13.606], [2.663, 7.399, 11.953], [9.101, 1.055, 16.246], [10.382, 7.934, 15.043], [6.982, 0.411, 19.789], [2.229, 9.627, 11.998], [6.644, 9.47, 14.987], [4.275, 4.984, 14.532]]}, "notes_on_the_results": {"known_limit": "Where our DFT code holds a lanthanide's 4f shell in the core, it uses pslibrary's PAW files with an added f projector. That projector was set by agreement with VASP, so a repeat in VASP isn't wholly independent. "}, "run_times": ["melt and quench of 2 cells with the learned potential PET-MAD, 64 runs (162 atoms): 2,609 to 7,715 s each on 4 vCPUs (AMD EPYC, Intel Xeon).", "r²SCAN relaxation in our DFT code, 124 runs (162 atoms): 99 to 851 s each on 16 vCPUs (AMD EPYC, Intel Xeon).", "HSE06 single point in our DFT code, 4 runs (162 atoms): 441 to 795 s each on 16 vCPUs (AMD EPYC, Intel Xeon)."]}